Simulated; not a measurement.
{"formula": "Ti4ON", "space_group": "I4_1md", "property": "optical response and colour of a metal", "method": {"name": "r²SCAN", "program": "dft", "known_error": "In our tests on 21 metals, its reflectance near 633 nm missed the measured one by 4 percentage points in the median, but by 19 to 28 in copper, TiN and AuAl₂, and in an earlier test by 38 in VN."}, "notes": ["The spectrum is that of independent particles, without local fields or spin–orbit coupling. The free electrons' damping isn't calculated, but taken as 0.1 eV. The transitions between bands are smeared by 0.1 eV, and their lifetimes, which would smooth peaks and dips, are left out.", "A reflectance is a flat surface's at normal incidence, and the colour is that of its mirror reflection in daylight. They and ε are means over polarisations. The film is free-standing and has that mean ε, and the sunlight is AM1.5G. The sphere is far smaller than the wavelength, and a value for a range is a mean over photon energy.", "The lowest plasmon is taken as the first energy at which ε₁ rises through zero with an ε₂ under 2, or under 5 if that zero is sharp. The strongest peak of energy loss can lie far higher."], "structure": {"cell": {"a": 6.984, "c": 6.018}, "sites": [["Ti", "8b", 0, 0.2054, 0], ["Ti", "8b", 0, 0.2056, 0.4945], ["O", "4a", 0, 0, 0.7482], ["N", "4a", 0, 0, 0.2459]], "relaxed_in": "r²SCAN", "starting_structure": "a calculated one from the Alexandria database"}, "values": {"unscreened_plasma_energy_of_free_electrons_eV": 3.8, "least_unscreened_plasma_energy_over_polarisations_eV": 3.02, "polarisation_of_plasmon_and_onset": "along c", "lowest_plasmon_eV": 7.47, "interband_onset_eV": null, "reflectance_percent": {"450 nm": 49, "550 nm": 53, "633 nm": 52, "650 nm": 53}, "permittivity_at_633_nm": {"ε1": 2.8, "ε2": 21}, "interband_ε2": {"0.5 eV": 40, "0.75 eV": 31, "1 eV": 22, "1.25 eV": 21, "1.5 eV": 21, "2 eV": 20, "3 eV": 13, "5 eV": 7.9}, "colour_CIELAB": {"L*": 78, "a*": -1, "b*": 3, "C*": 3}, "sunlight_absorbed_by_an_opaque_piece_percent": 45, "daylight_through_a_10_nm_film_percent": 23, "width_of_hyperbolic_range_eV": 0.0, "absorption_of_a_small_sphere_in_water_um2_per_um3": {"400 to 700 nm": 15, "700 to 1350 nm": 5.8}, "mean_interband_ε2_from_800_to_2500_nm": 26}, "ground_state": {"method": "r²SCAN", "program": "dft", "energy_above_hull_meV_per_atom": 23, "magnetic_order": "none"}, "notes_on_the_results": {"notes": ["The free electrons' plasma energy is 3.80 eV (3.0 across c and 5.0 along c). The plasmon is given for light polarised along c, where the crystal conducts best. That polarisation's ε₁ first rises through zero at 1.24 eV, but with an ε₂ of 18 that is too damped to count as a plasmon. The lowest zero that is sharp, or has little loss, is the plasmon at 7.47 eV. By axis, the lowest plasmons are: none under 8 eV (a zero at 0.86 eV is too damped) across c and 7.47 eV (a zero at 1.24 eV is too damped) along c.", "For light polarised along c, the ε₂ of the transitions between bands is already over 1 at 0.3 eV, the lowest energy that is looked at, so no onset is given. A clear window, in which it stays under 1 just above the plasmon, is looked for only where the plasmon lies under 5 eV.", "At 633 nm, by axis, ε is 4.6 + 22i across c and −0.80 + 18i along c.", "The absorption of a small sphere of it in water has no strong, clear peak between 0.5 and 5 eV, but rises to 66 μm² per μm³ by 5 eV. The sphere's plasmon needs ε₁ near −3.5 and a small ε₂.", "From 2.67 eV to 4.02 eV, ε₁ is negative for one polarisation and positive for another, and that is the widest of several such stretches. But to count as hyperbolic it has to be larger in size than ε₂ in both, and no such range is 0.05 eV wide. Within that stretch it comes nearest at 3.08 eV, where ε is −4.9 + 14i across c and 3.4 + 9.9i along c."]}, "run_times": {"this_property": ["r²SCAN single point with independent-particle optics (12 atoms, 8×8×8 k-mesh, 88 empty bands): 44 min on 4 vCPUs (Intel Xeon)."]}}